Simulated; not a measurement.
{"material": "W(110) on Sc-ended ScB₂(0001) (aluminium diboride structure)", "family": "metal films on borides", "design": {"metal": "W(110)", "substrate": "ScB2(0001):Sc"}, "interface": "W(110) on Sc-ended ScB₂(0001) (aluminium diboride structure)", "metal_structure": "bcc", "model": "A clean film on a clean face, at 0 K. It is strained to a common cell with at least six of its atoms to a layer, and never to a smaller one or a multiple of that, even where the two lattices match, so it usually meets the face at many different sites. The work of adhesion is the work to part them, or twice the metal's surface energy if that is less. The contact angle follows from it by the Young–Dupré equation.", "method": "r²SCAN+rVV10 with PAW at 450 eV, in the DFT code. The learned potential PET-MAD searched for the face's reconstruction and the film's placing, and DFT relaxed the lowest that it found, with the ceramic's lower half held and the film's outer layers rigid. There is no dipole correction. Each material's crystal and surface energy, and an insulator's band edges, were calculated once beforehand, and aren't among this design's timed runs.", "check_against_measurements": {"summary": "The work of adhesion was compared with published wetting, mostly read at second hand (Samsonov 1973, Passerone 2006 and 2007, and others). Nearly all is of liquid drops, whose works were divided by 0.78, the median ratio of the liquids' measured tensions to the calculated surface energies. On 18 pairs, changes were 1.21 J/m² off, against 1.36 for predicting none. All 18 were calculated to wet fully, though 13 were measured at over 90°, perhaps on oxidised faces. Each value is then twice the metal's surface energy, whatever the substrate. With one disputed pair, Cu on TiB₂, the method is no better than predicting no change. The height is unchecked. Those pairs are all on TiB₂, ZrB₂ and HfB₂, so the other borides are unchecked, as are films of Sb, Bi and compounds.", "properties": {"work of adhesion": {"bar": "missed, with an error in a change of 1.21 J/m² where at most 0.45 was allowed, and 55% of signs right where 80% were needed", "least_change_taken_as_resolved": "1.3 J/m²"}}}, "warnings": ["This face's ending names its highest atoms, or an ionic crystal's highest cation, which needn't make up its whole outer plane."], "work_of_adhesion_J_per_m2": 4.06, "work_to_part_J_per_m2": 4.06, "work_to_part_before_sides_relax_J_per_m2": 4.19, "work_to_part_by_PET_MAD_J_per_m2": 3.89, "given_back_as_sides_relax_J_per_m2": {"film": 0.08, "ceramic": 0.05}, "contact_angle_degrees": 88, "metal_surface_energy_J_per_m2": 3.91, "ceramic_surface_energy_mean_of_both_faces_J_per_m2": 3.67, "first_layer_above_highest_ceramic_atom_angstrom": 2.53, "first_layer_to_nearest_ceramic_atom": {"W–B": {"least_angstrom": 4.29, "mean_angstrom": 4.39, "film_atoms": 6, "film_atoms_near_the_least": 6, "near_means_within_angstrom": 0.35}, "W–Sc": {"least_angstrom": 2.73, "mean_angstrom": 2.87, "film_atoms": 6, "film_atoms_near_the_least": 6, "near_means_within_angstrom": 0.35}}, "in_the_top_angstrom_of_a_cell_of_the_bare_face": "1 Sc", "area_angstrom2": 42.7, "film_principal_strains": [0.0136, -0.0069], "angle_as_laid_between_film_shortest_in_plane_bond_and_face_shortest_repeat_degrees": 19.1, "k_mesh": [5, 3, 1], "crystals": ["ScB₂ is indexed in P6/mmm, with a = 3.139 Å, c = 3.518 Å, as DFT relaxed it. It started from the Crystallography Open Database's entry 1510831, which PET-MAD relaxed first."], "structure_relaxed_by_PET_MAD": {"cell_angstrom": [[0.0, 5.438, 0.0], [-7.849, 2.719, 0.0], [0.0, 0.0, 29.006]], "elements": ["B", "B", "B", "B", "B", "B", "B", "B", "B", "B", "Sc", "Sc", "Sc", "Sc", "Sc", "B", "B", "B", "B", "B", "B", "B", "B", "B", "B", "Sc", "Sc", "Sc", "Sc", "Sc", "B", "B", "B", "B", "B", "B", "B", "B", "B", "B", "Sc", "Sc", "Sc", "Sc", "Sc", "W", "W", "W", "W", "W", "W", "W", "W", "W", "W", "W", "W", "W", "W", "W", "W", "W", "W", "W", "W", "W", "W", "W", "W"], "positions_angstrom": [[-4.713, 4.531, 5.5], [-6.283, 7.249, 5.5], [-0.004, 1.812, 5.5], [-1.574, 4.531, 5.5], [-3.143, 1.812, 5.5], [-3.14, 3.622, 5.5], [-4.71, 6.34, 5.5], [-6.279, 3.622, 5.5], [-0.0, 3.622, 5.5], [-1.57, 0.903, 5.5], [-4.711, 2.717, 7.097], [-6.28, 5.436, 7.097], [-0.002, 5.436, 7.097], [-1.571, 2.717, 7.097], [-3.141, 5.436, 7.097], [-4.709, 4.531, 8.917], [-6.279, 7.25, 8.917], [0.0, 1.812, 8.917], [-1.57, 4.531, 8.917], [-3.139, 1.812, 8.917], [-3.139, 3.625, 8.917], [-4.709, 6.344, 8.917], [-6.279, 3.625, 8.917], [-0.0, 3.625, 8.917], [-1.57, 0.906, 8.917], [-4.709, 2.719, 10.675], [-6.278, 5.441, 10.674], [-0.0, 0.008, 10.676], [-1.568, 2.725, 10.672], [-3.141, 5.439, 10.672], [-4.71, 4.517, 12.454], [-6.284, 7.257, 12.461], [-7.843, 4.547, 12.458], [-1.577, 4.54, 12.454], [-3.127, 1.808, 12.45], [-3.129, 3.62, 12.454], [-4.711, 6.332, 12.456], [-6.272, 3.62, 12.46], [0.005, 3.642, 12.453], [-1.578, 0.917, 12.45], [-4.642, 2.655, 14.183], [-6.266, 5.437, 14.216], [-0.073, 0.072, 14.186], [-1.508, 2.765, 14.227], [-3.189, 5.41, 14.231], [-4.886, 5.966, 16.798], [-4.964, 3.29, 16.856], [-2.301, 4.115, 16.788], [-2.303, 1.39, 16.771], [-7.58, 4.987, 16.801], [-7.472, 7.663, 16.852], [-6.24, 6.826, 19.039], [-6.217, 4.122, 19.042], [-3.595, 5.034, 19.037], [-3.614, 2.305, 19.047], [-1.012, 3.192, 19.034], [-0.993, 0.483, 19.048], [-4.92, 5.925, 21.27], [-4.92, 3.206, 21.27], [-2.304, 4.112, 21.27], [-2.304, 1.394, 21.27], [-7.536, 5.019, 21.27], [-7.536, 7.738, 21.27], [-6.228, 6.831, 23.506], [-6.228, 4.112, 23.506], [-3.612, 5.019, 23.506], [-3.612, 2.3, 23.506], [-0.996, 3.206, 23.506], [-0.996, 0.487, 23.506]]}, "structure_relaxed_by_DFT": {"cell_angstrom": [[0.0, 5.438, 0.0], [-7.849, 2.719, 0.0], [0.0, 0.0, 29.006]], "elements": ["B", "B", "B", "B", "B", "B", "B", "B", "B", "B", "Sc", "Sc", "Sc", "Sc", "Sc", "B", "B", "B", "B", "B", "B", "B", "B", "B", "B", "Sc", "Sc", "Sc", "Sc", "Sc", "B", "B", "B", "B", "B", "B", "B", "B", "B", "B", "Sc", "Sc", "Sc", "Sc", "Sc", "W", "W", "W", "W", "W", "W", "W", "W", "W", "W", "W", "W", "W", "W", "W", "W", "W", "W", "W", "W", "W", "W", "W", "W"], "positions_angstrom": [[-4.713, 4.531, 5.5], [-6.283, 7.249, 5.5], [-0.004, 1.812, 5.5], [-1.574, 4.531, 5.5], [-3.143, 1.812, 5.5], [-3.14, 3.622, 5.5], [-4.71, 6.34, 5.5], [-6.279, 3.622, 5.5], [-0.0, 3.622, 5.5], [-1.57, 0.903, 5.5], [-4.711, 2.717, 7.097], [-6.28, 5.436, 7.097], [-0.002, 5.436, 7.097], [-1.571, 2.717, 7.097], [-3.141, 5.436, 7.097], [-4.709, 4.531, 8.917], [-6.279, 7.25, 8.917], [0.0, 1.812, 8.917], [-1.57, 4.531, 8.917], [-3.139, 1.812, 8.917], [-3.139, 3.625, 8.917], [-4.709, 6.344, 8.917], [-6.279, 3.625, 8.917], [0.0, 3.625, 8.917], [-1.57, 0.906, 8.917], [-4.71, 2.717, 10.651], [-6.278, 5.438, 10.654], [0.004, 0.002, 10.652], [-1.568, 2.719, 10.653], [-3.138, 5.438, 10.653], [-4.708, 4.517, 12.432], [-6.283, 7.255, 12.444], [-7.843, 4.542, 12.432], [-1.573, 4.538, 12.426], [-3.126, 1.81, 12.424], [-3.131, 3.621, 12.426], [-4.708, 6.337, 12.433], [-6.272, 3.622, 12.445], [0.006, 3.642, 12.43], [-1.579, 0.913, 12.425], [-4.631, 2.665, 14.132], [-6.269, 5.437, 14.161], [-0.081, 0.059, 14.137], [-1.512, 2.754, 14.195], [-3.184, 5.412, 14.199], [-4.899, 5.966, 16.707], [-4.957, 3.276, 16.776], [-2.31, 4.106, 16.709], [-2.315, 1.384, 16.69], [-7.581, 4.968, 16.708], [-7.509, 7.659, 16.776], [-6.245, 6.824, 18.933], [-6.225, 4.11, 18.934], [-3.609, 5.024, 18.927], [-3.618, 2.3, 18.943], [-1.011, 3.19, 18.928], [-1.003, 0.476, 18.942], [-4.925, 5.921, 21.165], [-4.925, 3.202, 21.165], [-2.309, 4.109, 21.165], [-2.309, 1.39, 21.165], [-7.541, 5.015, 21.165], [-7.541, 7.734, 21.165], [-6.233, 6.828, 23.4], [-6.233, 4.109, 23.4], [-3.617, 5.015, 23.4], [-3.617, 2.296, 23.4], [-1.001, 3.202, 23.4], [-1.001, 0.484, 23.4]]}, "run_times": ["search of a film's placings with PET-MAD (69 atoms): 47 s on 16 vCPUs (AMD EPYC).", "r²SCAN+rVV10 relaxation of a slab, 5 runs (24 to 69 atoms): 32 to 168 s each on 16 vCPUs (AMD EPYC, Intel Xeon)."]}